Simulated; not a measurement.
{"formula": "Zn3BeSe4", "space_group": "P-43m", "property": "point defect", "of": {"defect": "Zn vacancy"}, "method": {"name": "r²SCAN supercell at one k-point, searched from several starting structures in PBEsol, corrected for its size, and set against HSE06's band edges", "program": "VASP 6.6.1, with our DFT code for the band edges and the permittivity, and pydefect 0.10.1 for the correction", "known_error": "This sort of defect wasn't checked systematically, but donors' levels deeper than 0.1 eV were 0.4 eV from measured ones on average, and anion vacancies' 0.6 eV, and localised holes were up to 0.8 eV too deep; formation energies were 0.5 eV off for Schottky and Frenkel pairs, nearly all in halides, and a like calculation of neutral oxygen vacancies was 0.8 eV off."}, "notes": ["The remaining notes are on the crystal's structure and ground state.", "The gap in r²SCAN is typically 20 to 30% too narrow, by our tests."], "caution": "Some of these results are doubtful; see the notes after them.", "structure": {"cell": {"a": 5.54}, "sites": [["Zn", "3c", 0, 0.5, 0.5], ["Be", "1a", 0, 0, 0], ["Se", "4e", 0.2367, 0.2367, 0.2367]], "relaxed_in": "r²SCAN", "starting_structure": "a calculated one, made by putting other elements into a structure from the Materials Project or the Crystallography Open Database and relaxing it with the learned potential PET-OMat"}, "values": {"host_band_gap_eV": 2.99, "stable_charges": [2, 0, -1, -2], "further_charges_may_be_stable": true, "transition_levels": [{"charges": "+2/0", "above_valence_band_eV": 0.19, "below_conduction_band_eV": 2.8}, {"charges": "0/-1", "above_valence_band_eV": null, "below_conduction_band_eV": null}, {"charges": "-1/-2", "above_valence_band_eV": 1.12, "below_conduction_band_eV": 1.86, "kind": "hole localised at the defect"}], "formation_energy_with_fermi_level_at_valence_band_top_eV": {"+2": 1.81, "0": 2.19, "-1": 2.47, "-2": 3.6}, "formation_energy_with_fermi_level_in_mid_gap_eV": 0.61, "growth_for_these_energies": {"favours_the_defect": "most", "chemical_potentials_from_elements_at_0_K_eV": {"Zn": -1.7}, "in_equilibrium_with": ["the phases into which the crystal would decompose, in its place", "elemental Se", "solid ZnSe from the Materials Project"]}, "opposite_growth": {"chemical_potentials_from_elements_at_0_K_eV": {"Zn": 0.0}, "in_equilibrium_with": ["the phases into which the crystal would decompose, in its place", "elemental Zn"], "adds_to_formation_energy_eV": 1.7}, "unpaired_electrons": {"+2": 0, "0": 0, "-1": 1, "-2": 0}, "capture_of_a_carrier": {"charge_before": -1, "captures": "electron", "zero_phonon_line_eV": 1.86, "relaxation_energy_eV": 0.37, "mean_phonon_energy_meV": 32, "huang_rhys_factor": 11.5, "classical_barrier_to_nonradiative_capture_eV": 1.49, "emission_peak_if_radiative_eV": 1.49, "emission_width_at_300_K_eV": 0.35}}, "ground_state": {"method": "r²SCAN", "program": "our DFT code", "energy_above_hull_meV_per_atom": 17, "magnetic_order": "none"}, "notes_on_the_results": {"notes": ["Charges from +4 to −2 were calculated, in a supercell of 48 atoms whose images lie 9.6 Å apart. There, at one mean-value k-point, away from Γ, VASP relaxed 41 defect structures with PBEsol, and then, with r²SCAN, the best at each charge that the defect held. A relaxation stops, often at its first step in the second functional, once it is predicted to gain under 4 meV more in the first or 8 meV in the second, and that gain is counted. One that runs out of steps may have up to 50 meV left. The size correction (after Kumagai and Oba) uses a static permittivity of 9.0.", "Aligned by the mean electrostatic potential, HSE06's valence-band top lies 0.33 eV below r²SCAN's, and its conduction-band bottom 0.18 eV above r²SCAN's, whose gap is 2.48 eV with the supercell's settings. Unless it is said below, a deep level stays put while those edges move, so its depth changes by that edge's shift.", "The level (+2/0) takes more than one electron at once, and there the charge +1 lies at most 0.19 eV higher (which is what a free hole adds to the charge of 0), so the size of any negative U isn't known. The level (0/−1) isn't settled, since if the localised hole comes out too deep, it comes out too near the valence band. The crossing (0/−2) doesn't depend on that, and lies 0.70 eV above the valence-band top. At the level (−1/−2) the hole is localised on a single Se (one with 1 Be and 2 Zn neighbours). Its energy is taken from the orbital that it empties, in the distorted cell with that orbital filled, since r²SCAN would spread it out, and moves with the valence-band top from r²SCAN to HSE06.", "At a charge of −2, its 4 nearest Se (at first 2.44 Å away) move about 0.1 Å inwards. At a charge of 0, its 4 nearest Se (at first 2.44 Å away) move by 0.1 to 0.6 Å inwards, and two Se have formed a bond of 2.42 Å. At a charge of +2, one Se atom nearby moves 2.9 Å, into the empty site, and then has 3 Se at 2.48 to 2.62 Å. At a charge of −1 the defect has the localised hole. 58% of its orbital is on one Se, with 6% on another Se nearby. The first Se's bond to Be, of 2.20 Å, lengthens by 0.07 Å, and its 2 bonds to Zn, of 2.39 Å, lengthen by 0.08 Å. The Se moves 0.22 Å relative to those neighbours.", "These energies put the crystal 17 meV per atom above its competing phases of other formulas, which is within the functional's error, so it is taken as level with them, which narrows the chemical potentials' range or fixes them.", "At a charge of −1 the defect can capture an electron from the conduction-band bottom, which frees 1.86 eV. The atoms then move, by 3.1 amu^½ Å in mass-weighted distance, and give 0.37 eV to phonons, so the emission peaks at 1.49 eV. Of that relaxation, 0.11 eV is the correction for the cell's size, mostly for the ions' polarisation beyond it. The motion and its forces are only those within the cell. By the forces that set off that motion, the phonons' mean energy is 32 meV, and so the Huang–Rhys factor is 12. That makes the band 0.26 eV wide at half its height in the cold, and 0.35 eV at 300 K. The two states' parabolas cross 1.5 eV up, which is the classical barrier to capture without light. Any error in HSE06's gap passes into these energies. Stiff modes rule the phonons' mean energy, so the Huang–Rhys factor is a lower bound. In our tests in GaN, this method's emission peaks were 0.15 to 0.9 eV too low.", "At a charge of 0 or above, the vacancy's holes can bond the anions around it in many ways. So further starting structures brought those anions together, or moved one towards the empty site. The most promising new structures, if any, were also relaxed in r²SCAN, and count where it finds them clearly lower. A still lower one isn't ruled out. That near the valence-band top, and at so high a charge, (+2/0) may not lie in the gap at all, given the error of the correction for the cell's size.", "These numbers aren't settled, and are only for information. Counted from the valence-band top, the runs put the level (0/−1) at 0.28 eV.", "With the Fermi level less than 1.19 eV below the conduction-band bottom its energy is below zero, so it would form until it had pushed the Fermi level back.", "The level (+2/0) lies inside r²SCAN's own valence band, and would leave the gap if it moved with that edge to HSE06's. At a charge of +2 it has in effect become Se on Zn's site beside a vacancy of Se. No barrier to that change was calculated, so a plain vacancy may persist, with other levels. Only the nearest neighbours are listed, so longer bonds may be left out. HSE06 often makes so wide a gap too narrow, by a few tenths of an eV or, in the widest, by over 2 eV, so levels may lie further from one edge or both than is given, and one just inside the true gap may be missed. The edges' error also passes into the formation energies of charged states, and of those with a shallow or localised carrier."]}, "run_times": {"this_property": ["Our DFT code, r²SCAN single point (8 atoms, 54 k-points): 6 s on 4 vCPUs (AMD EPYC).", "Our DFT code, HSE06 single point (8 atoms, 54 k-points): 13 s on 16 vCPUs (AMD EPYC).", "Our DFT code, r²SCAN single point with band energies (8 atoms, 108 k-points, bands at 4 k-points): 8 s on 4 vCPUs (AMD EPYC).", "Our DFT code, r²SCAN DFPT Γ-point phonons, permittivity and Born charges with their ground state (8 atoms, 5×5×5 k-mesh, further k-points of its own for the field's response): 22 s on 16 vCPUs (AMD EPYC).", "pydefect, finite-size charge corrections, 46 runs: 2 to 4 s each on 4 vCPUs, summing to 1.8 min.", "Its runs, timed or not, include those on the perfect crystal, and any on an element, but not those behind its hull of competing phases."]}}